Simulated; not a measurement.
{"material": "Sb(0001) on S-ended Ti₂SC(0001) (211 MAX structure)", "family": "metal films on conducting carbides and nitrides", "design": {"metal": "Sb(0001)", "substrate": "Ti2SC(0001):S"}, "interface": "Sb(0001) on S-ended Ti₂SC(0001) (211 MAX structure)", "metal_structure": "α-arsenic", "model": "A clean film on a clean face, at 0 K. It is strained to a common cell with at least six of its atoms to a layer, and never to a smaller one or a multiple of that, even where the two lattices match, so it usually meets the face at many different sites. The work of adhesion is the work to part them, or twice the metal's surface energy if that is less. The contact angle follows from it by the Young–Dupré equation.", "method": "r²SCAN+rVV10 with PAW at 450 eV, in the DFT code. The learned potential PET-MAD searched for the face's reconstruction and the film's placing, and DFT relaxed the lowest that it found, with the ceramic's lower half held and the film's outer layers rigid. There is no dipole correction. The metal's surface energy is for the film's own strain, by r²SCAN+rVV10, with its own PAW datasets and a smooth cutoff centred on 300 eV. The crystal was strained in the plane as the film is, and its planes' spacing was relaxed. A slab of eight such planes, with one cell in the plane and so no room to reconstruct, was relaxed, and counted from that crystal. With no strain that method gives 0.29 J/m², against 0.30 at 450 eV in the DFT code. Each material's crystal, the ceramic's surface energy and an insulator's band edges were calculated once beforehand, and aren't among this design's timed runs. The crystals and edges are from the DFT code, and a surface energy whose method isn't given above is from the DFT code.", "check_against_measurements": {"summary": "The work of adhesion was compared with published wetting, mostly read at second hand (Samsonov 1980, Xiao 1996, Nicholas 1998, Frage 2002, and others). Nearly all is of liquid drops, whose works were divided by 0.78, the median ratio of the liquids' measured tensions to the calculated surface energies. Only six pairs on these crystals were scored, too few for a verdict. Changes between Ag, Cu, Co and Ni on TiN were 0.89 J/m² off, against 1.68 for predicting none. The one change of substrate was 2.7 J/m² off, against a single doubtful angle for Co on ZrN, so the least change is supported only for a change of metal. On TiN and TiC, Ag, Cu, Co and Sn came out 0.5 to 1.2 J/m² too high. Pairs that reacted in the laboratory or were disputed were left out, though some are allowed here, such as Co on TiC. The angle was not scored, and the height is unchecked. Those six are all on the rock salt structure. Two that were found later, Cu on Mo₂C and Ag on Ti₂SnC, were missed by 0.1 and 0.2 J/m². The second was calculated to wet fully, so its value is just twice silver's surface energy. The other structures are unchecked, as are films of Sb, Bi and compounds.", "properties": {"work of adhesion": {"bar": "missed, with an error in a change of 1.30 J/m² where at most 0.45 was allowed, on 4 independent changes where 8 were needed", "least_change_taken_as_resolved": "1.5 J/m²"}}}, "warnings": ["This face's ending names its highest atoms, or an ionic crystal's highest cation, which needn't make up its whole outer plane."], "caution": "Some of these results are doubtful; see the notes after them.", "work_of_adhesion_J_per_m2": 0.47, "work_to_part_J_per_m2": 0.59, "work_to_part_before_sides_relax_J_per_m2": 0.61, "work_to_part_by_PET_MAD_J_per_m2": 0.25, "given_back_as_sides_relax_J_per_m2": {"film": 0.01, "ceramic": 0.01}, "contact_angle_degrees": 0, "metal_surface_energy_J_per_m2": 0.23, "ceramic_surface_energy_mean_of_both_faces_J_per_m2": 2.76, "first_layer_above_highest_ceramic_atom_angstrom": 2.98, "first_layer_to_nearest_ceramic_atom": {"Sb–S": {"least_angstrom": 3.1, "mean_angstrom": 3.24, "film_atoms": 7, "film_atoms_near_the_least": 7, "near_means_within_angstrom": 0.35}, "Sb–Ti": {"least_angstrom": 4.53, "mean_angstrom": 4.68, "film_atoms": 7, "film_atoms_near_the_least": 6, "near_means_within_angstrom": 0.35}, "Sb–C": {"least_angstrom": 5.77, "mean_angstrom": 5.88, "film_atoms": 7, "film_atoms_near_the_least": 7, "near_means_within_angstrom": 0.35}}, "in_the_top_angstrom_of_a_cell_of_the_bare_face": "1 S", "area_angstrom2": 106.1, "film_principal_strains": [-0.0333, -0.0333], "angle_as_laid_between_film_shortest_in_plane_bond_and_face_shortest_repeat_degrees": 10.9, "k_mesh": [3, 3, 1], "crystals": ["Ti₂SC is indexed in P63/mmc, with a = 3.195 Å, c = 11.201 Å, as DFT relaxed it. It started from the Crystallography Open Database's entry 9008971, which PET-MAD relaxed first.", "Sb is indexed in R-3m, with a = 4.328 Å, c = 11.344 Å, as DFT relaxed it. It started from the Crystallography Open Database's entry 9009655, which PET-MAD relaxed first."], "structure_relaxed_by_PET_MAD": {"cell_angstrom": [[0.0, 11.069, 0.0], [-9.586, 5.535, 0.0], [0.0, 0.0, 32.943]], "elements": ["S", "S", "S", "S", "S", "S", "S", "S", "S", "S", "S", "S", "Ti", "Ti", "Ti", "Ti", "Ti", "Ti", "Ti", "Ti", "Ti", "Ti", "Ti", "Ti", "C", "C", "C", "C", "C", "C", "C", "C", "C", "C", "C", "C", "Ti", "Ti", "Ti", "Ti", "Ti", "Ti", "Ti", "Ti", "Ti", "Ti", "Ti", "Ti", "S", "S", "S", "S", "S", "S", "S", "S", "S", "S", "S", "S", "Ti", "Ti", "Ti", "Ti", "Ti", "Ti", "Ti", "Ti", "Ti", "Ti", "Ti", "Ti", "C", "C", "C", "C", "C", "C", "C", "C", "C", "C", "C", "C", "Ti", "Ti", "Ti", "Ti", "Ti", "Ti", "Ti", "Ti", "Ti", "Ti", "Ti", "Ti", "Sb", "Sb", "Sb", "Sb", "Sb", "Sb", "Sb", "Sb", "Sb", "Sb", "Sb", "Sb", "Sb", "Sb", "Sb", "Sb", "Sb", "Sb", "Sb", "Sb", "Sb", "Sb", "Sb", "Sb", "Sb", "Sb", "Sb", "Sb", "Sb", "Sb", "Sb", "Sb", "Sb", "Sb", "Sb", "Sb", "Sb", "Sb", "Sb", "Sb", "Sb", "Sb"], "positions_angstrom": [[0.012, 7.386, 14.926], [-7.989, 10.145, 14.945], [-4.793, 10.145, 14.95], [-0.002, 1.831, 14.922], [-6.402, 7.375, 14.926], [-3.193, 7.38, 14.945], [-7.99, 15.683, 14.879], [-4.803, 4.62, 14.932], [-1.597, 4.611, 14.955], [-6.39, 12.926, 14.929], [-3.196, 12.912, 14.945], [-1.587, 10.139, 14.918], [-1.595, 6.454, 13.425], [-0.0, 3.688, 13.424], [-6.388, 9.227, 13.421], [-1.605, 11.989, 13.412], [-7.989, 6.461, 13.394], [-4.789, 6.464, 13.417], [0.001, 9.219, 13.393], [-6.384, 14.759, 13.398], [-3.195, 3.69, 13.427], [-7.981, 11.985, 13.416], [-4.792, 11.987, 13.422], [-3.199, 9.224, 13.419], [-7.984, 13.834, 12.157], [-6.387, 11.07, 12.17], [-3.195, 11.068, 12.169], [-7.989, 8.306, 12.165], [-4.792, 8.303, 12.17], [-1.598, 8.298, 12.165], [-6.386, 5.538, 12.157], [-3.192, 5.535, 12.171], [0.002, 5.534, 12.17], [-4.787, 13.837, 12.167], [-1.597, 2.769, 12.17], [-0.001, 11.07, 12.154], [0.002, 7.377, 11.067], [-7.987, 10.147, 11.071], [-4.792, 10.149, 11.07], [-0.002, 1.848, 11.066], [-6.388, 7.384, 11.066], [-3.192, 7.382, 11.071], [-7.986, 4.614, 11.06], [-4.789, 4.616, 11.068], [-1.597, 4.614, 11.074], [-6.388, 12.914, 11.067], [-3.196, 1.848, 11.071], [-1.598, 10.148, 11.065], [-1.598, 6.457, 9.363], [0.0, 3.69, 9.363], [-6.391, 9.224, 9.363], [-1.598, 0.922, 9.363], [-7.989, 6.457, 9.363], [-4.793, 6.457, 9.363], [0.0, 9.224, 9.363], [-6.391, 3.69, 9.363], [-3.195, 3.69, 9.363], [-7.989, 11.992, 9.363], [-4.793, 11.992, 9.363], [-3.195, 9.224, 9.363], [-9.586, 12.914, 7.686], [-7.988, 10.147, 7.686], [-4.793, 10.147, 7.686], [-9.586, 7.38, 7.686], [-6.391, 7.38, 7.686], [-3.195, 7.38, 7.686], [-7.988, 4.612, 7.686], [-4.793, 4.612, 7.686], [-1.598, 4.612, 7.686], [-6.391, 12.914, 7.686], [-3.195, 1.845, 7.686], [-1.598, 10.147, 7.686], [-7.989, 13.837, 6.503], [-6.391, 11.07, 6.503], [-3.195, 11.07, 6.503], [-7.989, 8.302, 6.503], [-4.793, 8.302, 6.503], [-1.598, 8.302, 6.503], [-6.391, 5.535, 6.503], [-3.195, 5.535, 6.503], [0.0, 5.535, 6.503], [-4.793, 2.768, 6.503], [-1.598, 2.768, 6.503], [0.0, 0.0, 6.503], [-1.598, 6.458, 5.5], [-0.0, 3.69, 5.5], [-6.391, 9.225, 5.5], [-1.598, 0.923, 5.5], [-7.989, 6.458, 5.5], [-4.794, 6.458, 5.5], [-0.0, 9.225, 5.5], [-6.391, 3.69, 5.5], [-3.196, 3.69, 5.5], [-7.989, 11.992, 5.5], [-4.794, 11.992, 5.5], [-3.196, 9.225, 5.5], [-2.47, 10.844, 17.99], [-3.791, 3.7, 17.981], [-5.15, 7.672, 18.002], [-7.906, 15.561, 18.012], [-6.547, 11.588, 17.999], [-9.281, 8.483, 17.987], [-1.092, 6.849, 17.976], [-4.72, 10.035, 19.616], [-6.068, 13.968, 19.573], [-7.453, 6.889, 19.565], [-0.634, 9.238, 19.545], [-8.837, 10.844, 19.594], [-1.964, 2.135, 19.584], [-3.353, 6.064, 19.594], [-0.157, 0.543, 22.152], [-1.527, 4.497, 22.152], [-2.896, 8.45, 22.152], [-5.635, 5.287, 22.152], [-4.266, 12.403, 22.152], [-7.004, 9.241, 22.152], [-8.374, 13.194, 22.152], [-2.44, 10.822, 23.662], [-3.809, 3.706, 23.662], [-5.178, 7.659, 23.662], [-7.918, 15.566, 23.662], [-6.548, 11.613, 23.662], [-9.287, 8.45, 23.662], [-1.07, 6.869, 23.662], [-4.722, 10.032, 25.933], [-6.092, 13.985, 25.933], [-7.461, 6.869, 25.933], [-0.614, 9.241, 25.933], [-8.83, 10.822, 25.933], [-1.983, 2.125, 25.933], [-3.352, 6.078, 25.933], [-0.157, 0.543, 27.443], [-1.527, 4.497, 27.443], [-2.896, 8.45, 27.443], [-5.635, 5.287, 27.443], [-4.266, 12.403, 27.443], [-7.004, 9.241, 27.443], [-8.374, 13.194, 27.443]]}, "structure_relaxed_by_DFT": {"cell_angstrom": [[0.0, 11.069, 0.0], [-9.586, 5.535, 0.0], [0.0, 0.0, 32.943]], "elements": ["S", "S", "S", "S", "S", "S", "S", "S", "S", "S", "S", "S", "Ti", "Ti", "Ti", "Ti", "Ti", "Ti", "Ti", "Ti", "Ti", "Ti", "Ti", "Ti", "C", "C", "C", "C", "C", "C", "C", "C", "C", "C", "C", "C", "Ti", "Ti", "Ti", "Ti", "Ti", "Ti", "Ti", "Ti", "Ti", "Ti", "Ti", "Ti", "S", "S", "S", "S", "S", "S", "S", "S", "S", "S", "S", "S", "Ti", "Ti", "Ti", "Ti", "Ti", "Ti", "Ti", "Ti", "Ti", "Ti", "Ti", "Ti", "C", "C", "C", "C", "C", "C", "C", "C", "C", "C", "C", "C", "Ti", "Ti", "Ti", "Ti", "Ti", "Ti", "Ti", "Ti", "Ti", "Ti", "Ti", "Ti", "Sb", "Sb", "Sb", "Sb", "Sb", "Sb", "Sb", "Sb", "Sb", "Sb", "Sb", "Sb", "Sb", "Sb", "Sb", "Sb", "Sb", "Sb", "Sb", "Sb", "Sb", "Sb", "Sb", "Sb", "Sb", "Sb", "Sb", "Sb", "Sb", "Sb", "Sb", "Sb", "Sb", "Sb", "Sb", "Sb", "Sb", "Sb", "Sb", "Sb", "Sb", "Sb"], "positions_angstrom": [[0.015, 7.386, 14.915], [-7.991, 10.146, 14.942], [-4.792, 10.146, 14.948], [-0.006, 1.829, 14.911], [-6.406, 7.376, 14.918], [-3.192, 7.379, 14.942], [-7.991, 15.685, 14.867], [-4.804, 4.623, 14.923], [-1.598, 4.611, 14.952], [-6.389, 12.929, 14.922], [-3.196, 12.912, 14.942], [-1.585, 10.136, 14.909], [-1.595, 6.455, 13.413], [-0.002, 3.688, 13.412], [-6.39, 9.229, 13.412], [-1.609, 11.986, 13.401], [-7.993, 6.463, 13.384], [-4.793, 6.468, 13.406], [0.0, 9.218, 13.383], [-6.385, 14.762, 13.388], [-3.197, 3.691, 13.415], [-7.979, 11.986, 13.406], [-4.793, 11.988, 13.413], [-3.2, 9.224, 13.41], [-7.987, 13.833, 12.158], [-6.391, 11.068, 12.175], [-3.198, 11.069, 12.173], [-7.991, 8.304, 12.167], [-4.792, 8.303, 12.174], [-1.599, 8.298, 12.166], [-6.388, 5.537, 12.158], [-3.194, 5.535, 12.174], [-0.001, 5.532, 12.173], [-4.791, 13.837, 12.169], [-1.601, 2.769, 12.172], [-0.004, 11.07, 12.155], [0.001, 7.374, 11.07], [-7.988, 10.145, 11.074], [-4.794, 10.147, 11.074], [-0.005, 1.847, 11.07], [-6.389, 7.384, 11.069], [-3.195, 7.38, 11.075], [-7.988, 4.612, 11.061], [-4.79, 4.615, 11.072], [-1.598, 4.611, 11.078], [-6.388, 12.911, 11.07], [-3.198, 1.845, 11.074], [-1.602, 10.145, 11.068], [-1.598, 6.457, 9.363], [0.0, 3.69, 9.363], [-6.391, 9.224, 9.363], [-1.598, 0.922, 9.363], [-7.989, 6.457, 9.363], [-4.793, 6.457, 9.363], [0.0, 9.224, 9.363], [-6.391, 3.69, 9.363], [-3.195, 3.69, 9.363], [-7.989, 11.992, 9.363], [-4.793, 11.992, 9.363], [-3.195, 9.224, 9.363], [-9.586, 12.914, 7.686], [-7.988, 10.147, 7.686], [-4.793, 10.147, 7.686], [-9.586, 7.38, 7.686], [-6.391, 7.38, 7.686], [-3.195, 7.38, 7.686], [-7.988, 4.612, 7.686], [-4.793, 4.612, 7.686], [-1.598, 4.612, 7.686], [-6.391, 12.914, 7.686], [-3.195, 1.845, 7.686], [-1.598, 10.147, 7.686], [-7.989, 13.837, 6.503], [-6.391, 11.07, 6.503], [-3.195, 11.07, 6.503], [-7.989, 8.302, 6.503], [-4.793, 8.302, 6.503], [-1.598, 8.302, 6.503], [-6.391, 5.535, 6.503], [-3.195, 5.535, 6.503], [0.0, 5.535, 6.503], [-4.793, 2.768, 6.503], [-1.598, 2.768, 6.503], [0.0, 0.0, 6.503], [-1.598, 6.458, 5.5], [-0.0, 3.69, 5.5], [-6.391, 9.225, 5.5], [-1.598, 0.923, 5.5], [-7.989, 6.458, 5.5], [-4.794, 6.458, 5.5], [-0.0, 9.225, 5.5], [-6.391, 3.69, 5.5], [-3.196, 3.69, 5.5], [-7.989, 11.992, 5.5], [-4.794, 11.992, 5.5], [-3.196, 9.225, 5.5], [-2.474, 10.85, 17.928], [-3.781, 3.698, 17.912], [-5.146, 7.671, 17.931], [-7.907, 15.558, 17.965], [-6.549, 11.583, 17.923], [-9.282, 8.49, 17.922], [-1.103, 6.845, 17.913], [-4.727, 10.031, 19.547], [-6.056, 13.954, 19.499], [-7.451, 6.899, 19.492], [-0.651, 9.231, 19.478], [-8.837, 10.852, 19.529], [-1.959, 2.133, 19.522], [-3.365, 6.056, 19.533], [-0.156, 0.544, 22.07], [-1.526, 4.498, 22.07], [-2.895, 8.451, 22.07], [-5.634, 5.288, 22.07], [-4.265, 12.404, 22.07], [-7.004, 9.242, 22.07], [-8.373, 13.195, 22.07], [-2.439, 10.823, 23.581], [-3.808, 3.707, 23.581], [-5.178, 7.66, 23.581], [-7.917, 15.567, 23.581], [-6.547, 11.614, 23.581], [-9.286, 8.451, 23.581], [-1.069, 6.87, 23.581], [-4.721, 10.032, 25.852], [-6.091, 13.986, 25.852], [-7.46, 6.87, 25.852], [-0.613, 9.242, 25.852], [-8.83, 10.823, 25.852], [-1.982, 2.126, 25.852], [-3.352, 6.079, 25.852], [-0.156, 0.544, 27.362], [-1.526, 4.498, 27.362], [-2.895, 8.451, 27.362], [-5.634, 5.288, 27.362], [-4.265, 12.404, 27.362], [-7.004, 9.242, 27.362], [-8.373, 13.195, 27.362]]}, "work_of_adhesion_is_capped": "The calculated work to part is larger than the metal's own work of cohesion, so the work of adhesion is the latter. The work to part is the interface's, and a margin of under about 0.1 J/m² doesn't settle which would break first.", "notes_on_the_results": {"warnings": ["To fit the cell, the film's area is reduced by over 5%. The metal's surface energy is that strained film's. The comparison with measurements used unstrained ones, so it doesn't test this one.", "The work to part, the contact angle and any cap on the work of adhesion are the strained film's too. A thick film or a drop would shed the strain, and its values would need a less strained cell."]}, "run_times": ["search of a film's placings with PET-MAD (138 atoms): 54 s on 16 vCPUs (AMD EPYC).", "r²SCAN+rVV10 relaxation of a slab, 5 runs (42 to 138 atoms): 40 to 324 s each on 16 vCPUs (AMD EPYC, Intel Xeon).", "r²SCAN+rVV10 relaxation of a metal's crystal and slab, 2 runs (2 to 8 atoms): 34 to 43 s each on 16 vCPUs (Intel Xeon)."]}